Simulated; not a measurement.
{"molecule": "TaH2Cl3", "what": "The cross section and rate for the ionisation of trichlorodihydridotantalum by electrons, with its polarisability, in the gas", "formula": "H2Cl3Ta", "about": "Each species is calculated as one molecule in vacuum, in its lowest form found. Molecules are chosen to fill series, and some have never been made.", "series": ["The ions of MH2Cl3, in the gas", "The ions of TaCl3X2, in the gas", "The ions of TaHₙCl3, in the gas", "The ions of TaH₅₋ₙClₙ, in the gas", "The ions of TaH2Clₙ, in the gas"], "method": {"structure": "The lowest form found of the neutral, a singlet, from starts that the learned potential OrbMol-v2 proposed. It was relaxed in ωB97X-D3(BJ), in PySCF.", "cross_section": "The binary-encounter-Bethe (BEB) model of Kim and Rudd (Phys. Rev. A 50, 3954), a formula with no fitted constant, on the binding and kinetic energies of Hartree–Fock orbitals from PySCF 2.15.1. Those are in def2-TZVP. The level with the largest share (96%) of the orbital that ωB97X-D3(BJ)'s ion lacks is moved to ωB97M-V's vertical ionisation energy, as is any that lies above that, and the others keep Hartree–Fock's energies, which are often too deep. The rates depend strongly on those levels, so they're rougher than the peak. It's the total over all the ions that a collision gives, but leaves out excitation followed by autoionisation. Orbitals of like energies are listed together. Atoms beyond Ne have that basis uncontracted, and SBKJC core potentials, after Huo and Kim (Chem. Phys. Lett. 319, 576). Ionisation from those cores is left out.", "on_G₀W₀'s_levels": "The same sum, on ωB97X-D3(BJ)'s orbitals in that basis, with their binding energies from PySCF's G₀W₀ (density-fitted, by analytic continuation), and with no level moved. Each estimates a band of the photoelectron spectrum, without spin–orbit coupling, though beyond about 20 eV a real band often breaks up into satellites. Levels that DFT puts deeper than 40 eV only keep DFT's energies, and are marked so. A level's make-up is Löwdin's, in the free atoms' orbitals.", "dipole_and_polarisability": "ωB97M-V without its VV10 term, in PySCF, with all electrons in x2c-TZVPPall and diffuse functions. The polarisability is the electronic part alone, from the dipole in small static fields."}, "checks_against_measurements": ["On 1 measured peak cross section of a transition metal's compound, BEB on Hartree–Fock's levels is off by 0.30 Å² (2.0%), but that is too few to judge. BEB on G₀W₀'s levels is off by 9.7%.", "The rates, and the cross sections away from the peak, aren't checked.", "On 23 measured first photoelectron bands of transition metals' compounds (mostly closed shells), G₀W₀ is off by a mean of 0.25 eV (2.6%) and at most 0.7 eV, which passes the limit of 5% that was set beforehand. Their deeper levels aren't checked.", "On 16 measured polarisabilities (of hydrides, halides, three metallocenes and OsO4), ωB97M-V is off by a mean of 0.31 Å³ (3.6%), which passes the limit of 6% that was set beforehand, as do its trends. It had no case like this one, so this counts as unchecked."], "vertical_ionisation_energy_eV": {"ωB97M-V": 10.72, "PBE0-D3(BJ)": 10.45, "r²SCAN-D4": 10.25, "B2GP-PLYP-D3(BJ)": 10.59, "CCSD(T)": 10.69}, "Hartree–Fock_orbitals_[binding_eV,kinetic_eV,electrons]": [[11.7, 25.4, 2, "moved to the ionisation energy"], [12.9, 24.1, 4], [13.8, 21.9, 4], [13.9, 26.5, 2], [14.5, 22.3, 4], [14.7, 21.8, 2], [15.5, 26.6, 2], [16.1, 22.6, 2], [29.8, 16.1, 4], [30.4, 15.2, 2], [52.5, 46.5, 6], [91.5, 36.1, 2]], "BEB_cross_section_Å²": {"12 eV": 0.163, "15 eV": 1.21, "20 eV": 4.79, "30 eV": 9.39, "50 eV": 12.9, "70 eV": 13.6, "100 eV": 13.1, "200 eV": 10.3, "500 eV": 5.95, "1000 eV": 3.58}, "its_peak": {"eV": 72, "Å²": 13.6}, "BEB_rate_coefficient_for_Maxwellian_electrons_m³_per_s": {"kT = 2 eV": {"value": 1.8e-16, "with_the_methods'_highest_and_lowest_ionisation_energies": [1.8e-16, 2.1e-16]}, "kT = 3 eV": {"value": 2e-15, "with_the_methods'_highest_and_lowest_ionisation_energies": [2e-15, 2.1e-15]}, "kT = 5 eV": {"value": 1.6e-14, "with_the_methods'_highest_and_lowest_ionisation_energies": [1.6e-14, 1.6e-14]}, "kT = 10 eV": {"value": 9.1e-14, "with_the_methods'_highest_and_lowest_ionisation_energies": [9.1e-14, 9.3e-14]}}, "on_G₀W₀'s_levels": {"G₀W₀_levels_[binding_eV,kinetic_eV,electrons,make-up]": [[10.9, 26.0, 2, "54% Cl 3p, 30% H 1s"], [12.1, 24.5, 4, "84% Cl 3p"], [13.0, 22.2, 6, "69% Cl 3p"], [13.0, 26.5, 2, "96% Cl 3p"], [13.3, 23.1, 2, "50% Cl 3p, 29% Ta 5d"], [13.7, 22.4, 2, "76% Cl 3p, 23% Ta 5d"], [14.3, 26.9, 2, "70% Cl 3p"], [14.8, 23.0, 2, "74% Cl 3p"], [25.0, 16.2, 4, "92% Cl 3s"], [25.5, 15.2, 2, "85% Cl 3s"], [47.3, 46.4, 6, "98% Ta 5p", "DFT's"], [81.8, 36.6, 2, "97% Ta 5s", "DFT's"]], "BEB_cross_section_Å²": {"12 eV": 0.14, "15 eV": 2.03, "20 eV": 6.13, "30 eV": 11.2, "50 eV": 14.9, "70 eV": 15.5, "100 eV": 14.8, "200 eV": 11.4, "500 eV": 6.56, "1000 eV": 3.94}, "its_peak": {"eV": 68, "Å²": 15.5}, "BEB_rate_coefficient_for_Maxwellian_electrons_m³_per_s": {"kT = 2 eV": 2.6e-16, "kT = 3 eV": 2.7e-15, "kT = 5 eV": 2e-14, "kT = 10 eV": 1.1e-13}, "agreement": "Its first level, at 10.86 eV, is 1% above ωB97M-V's vertical ionisation energy. Its peak is 14% above that on Hartree–Fock's levels, and its rate at kT = 3 eV is 37% above theirs."}, "in_ωB97M-V": {"dipole_moment_D": 0.41, "mean_polarisability_Å³": 13.2}, "atoms_in_ωB97X-D3(BJ)_Å": "Ta 0.000 0.000 0.000; H 1.705 0.250 -0.210; H -1.160 0.580 -1.155; Cl -0.727 -1.116 1.833; Cl 0.010 2.164 0.722; Cl 0.300 -1.691 -1.501", "run_times": ["ωB97X-D3(BJ) relaxations of a neutral species, with its vibrations, and its single points in four functionals and with spin–orbit coupling, and its ions at that structure, its Hartree–Fock orbitals and its dipole in small fields, in PySCF (6 atoms): 703 s on 4 vCPUs (Intel Xeon).", "ωB97X-D3(BJ) single points of a neutral and its cation, with the neutral's Hartree–Fock orbitals and G0W0 levels, in PySCF (6 atoms): 61 s on 4 vCPUs (Intel Xeon)."]}